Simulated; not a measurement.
{"formula": "La3Mg3PdIn2", "space_group": "P-62m", "property": "plasma frequency and Fermi velocity", "method": {"name": "r²SCAN", "program": "The DFT code and BoltzTraP2 26.3.1", "known_error": "In our tests on 28 metals, its plasma frequencies missed the measured ones by 13% in the median and were mostly too high, most of all in the magnets Fe and FeSn, at 1.7 and 2.6 times the measured."}, "notes": ["BoltzTraP2 interpolated the bands from 190 irreducible k-points. The sums over the Fermi surface are at 300 K, without spin–orbit coupling. The plasma frequency is Drude's, unscreened. All electrons are taken to have one mean free path λ, which isn't calculated. Correlations that make electrons heavier are left out."], "values": {"plasma_frequency_eV": 2.51, "rms_fermi_velocity_1e5_m_per_s": 2.86, "resistivity_times_mean_free_path_1e-16_ohm_m2": 25.5, "lowest_plasma_frequency_eV": 2.45, "highest_plasma_frequency_eV": 2.61, "resistivity_times_mean_free_path_along_best_axis_1e-16_ohm_m2": 24.4, "resistivity_times_mean_free_path_along_worst_axis_1e-16_ohm_m2": 26.1}, "structure": {"cell": {"a": 7.7, "c": 4.784}, "sites": [["La", "3f", 0.3992, 0, 0], ["Mg", "3g", 0.7715, 0, 0.5], ["Pd", "1a", 0, 0, 0], ["In", "2d", "1/3", "2/3", 0.5]], "relaxed_in": "r²SCAN", "starting_structure": "a calculated one from the Open Quantum Materials Database"}, "ground_state": {"method": "r²SCAN", "program": "dft", "energy_above_hull_meV_per_atom": 30, "magnetic_order": "none"}, "notes_on_the_results": {"notes": ["The plasma frequency is 2.45 eV in the ab plane and 2.61 along c, with a root mean square of 2.51. On their own k-mesh, these sums have 0.80 states per eV and atom at the Fermi level.", "The resistivity times λ is 26.1 × 10⁻¹⁶ Ω m² in the ab plane and 24.4 along c, with a harmonic mean of 25.5."]}, "run_times": {"this_property": ["r²SCAN single point with band energies (9 atoms, 200 k-points, bands at 42 k-points): 24 s on 4 vCPUs (AMD EPYC).", "r²SCAN single point with band energies, 4 runs (9 atoms, 200 k-points): from 13 s (bands at 96 k-points) to 31 s (bands at 320 k-points) on 16 vCPUs (AMD EPYC), summing to 93 s.", "BoltzTraP2, band interpolation and Boltzmann transport, 3 runs (9 atoms, 6 bands): from 3 s (42 irreducible k-points) to 4 s (190 irreducible k-points) on 4 vCPUs (AMD EPYC), summing to 11 s.", "Together these used 27 vCPU-minutes."]}}